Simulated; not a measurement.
{"formula": "InSbO3", "space_group": "R-3", "property": "orbital make-up of the electronic states", "method": {"name": "r²SCAN+rVV10, with Löwdin's projections of the states", "program": "our DFT code", "known_error": "In our tests on 61 crystals, our DFT code and VASP agreed within 0.05 eV on a centre and 1 point on a share nine times in ten, but another choice of orbitals often changes a share by 10 to 60% of itself, and typically moves a centre by 0.1 eV, or by 0.3 for an early metal's d and 0.7 for a metal's p."}, "notes": ["Our DFT code projects the states on free atoms' orbitals, made orthogonal by Löwdin's method, and our own script averages over energy, so counts and shares are approximate.", "A shell's centre is the mean energy of the middle 80% of its filled states, over all its element's atoms, and its marks are the means around their 10% and 90% points. Its count includes its share of the bonds, so a formally empty shell has one too.", "What a shell has below the lowest energy that is counted, as in the 2s bands of N, O and F, is left out, so its count can be short.", "Energies are from the valence-band top, and states are counted down to −12 eV, or −17 for In 5s and Sb 5s. A shell may have gaps between its marks, so its centre is a mean and needn't be a level. Weight in a distant band can pull a mark far out, and the centre too.", "The shares of the highest filled and the lowest empty state are means over any states that are degenerate with them. Those within 0.3 eV can differ, since a flatter band nearby can outweigh that state.", "The rest of the states lies in shells that aren't named, such as most elements' outer s, or in no orbital, as between the atoms.", "These states are calculated without spin–orbit coupling, which would split In 5p and Sb 5p.", "The remaining notes are on the crystal's structure and ground state.", "The gap in r²SCAN+rVV10 is typically 20 to 30% too narrow, by our tests."], "values": {"filled_shells": {"In 5s": {"electrons_per_atom": 0.5, "centre_eV": -5.22, "lower_mark_eV": -7.3, "upper_mark_eV": -2.9}, "In 5p": {"electrons_per_atom": 0.7, "centre_eV": -3.59, "lower_mark_eV": -6.0, "upper_mark_eV": -1.5}, "Sb 5s": {"electrons_per_atom": 1.5, "centre_eV": -5.98, "lower_mark_eV": -8.6, "upper_mark_eV": -0.4}, "Sb 5p": {"electrons_per_atom": 1.6, "centre_eV": -3.06, "lower_mark_eV": -5.2, "upper_mark_eV": -0.5}, "O 2p": {"electrons_per_atom": 5.0, "centre_eV": -2.64, "lower_mark_eV": -5.7, "upper_mark_eV": -1.0}}, "shares_within_0.3_eV_of_the_valence_band_top_percent": {"O 2p": 64, "Sb 5s": 16, "Sb 5p": 15, "In 5p": 1, "the rest": 3}, "shares_within_0.3_eV_of_the_conduction_band_bottom_percent": {"Sb 5p": 54, "O 2p": 15, "In 5s": 11, "In 5p": 3, "the rest": 17}, "shares_of_the_highest_filled_state_percent": {"O 2p": 65, "Sb 5p": 16, "Sb 5s": 16, "the rest": 3}, "shares_of_the_lowest_empty_state_percent": {"Sb 5p": 57, "O 2p": 16, "In 5s": 8, "In 5p": 4, "the rest": 16}}, "structure": {"cell": {"a": 5.366, "c": 20.01}, "sites": [["In", "6c", 0, 0, 0.1667], ["Sb", "6c", 0, 0, 0.3951], ["O", "18f", -0.0005, 0.3254, 0.4412]], "relaxed_in": "r²SCAN+rVV10", "starting_structure": "a calculated one from the Open Quantum Materials Database"}, "ground_state": {"method": "r²SCAN+rVV10", "program": "our DFT code", "energy_above_hull_meV_per_atom": 59, "magnetic_order": "none"}, "repeats": [{"of": "the analysis of the shells", "report": ["Our own script projected VASP's r²SCAN+rVV10 states of our DFT code's structure on free atoms' orbitals, made orthogonal by Löwdin's method, so counts and shares are approximate.", "Filled states per atom, of the shells that this analysis covers, with their centre, and in brackets their mean energies around the 10% and the 90% mark: In 5s, 0.5 electrons at −5.22 eV (−7.35 to −2.85); In 5p, 0.7 electrons at −3.59 eV (−5.96 to −1.47); Sb 5s, 1.4 electrons at −5.92 eV (−8.57 to −0.42); Sb 5p, 1.6 electrons at −3.06 eV (−5.23 to −0.53); O 2p, 4.9 electrons at −2.65 eV (−5.79 to −0.99).", "Energies are from the valence-band top, and states are counted down to −12 eV, or −17 for In 5s and Sb 5s. A shell may have gaps between its marks, and a little weight in a distant band can pull either one far out."]}, {"of": "the analysis of the band edges", "report": ["Our own script projected VASP's r²SCAN+rVV10 states of our DFT code's structure on free atoms' orbitals, made orthogonal by Löwdin's method, so counts and shares are approximate.", "States within 0.3 eV of the valence-band top: 63% O 2p, 17% Sb 5s, 15% Sb 5p, 1% In 5p and 5% in other orbitals. The highest filled state itself is 63% O 2p, 16% Sb 5s, 16% Sb 5p and 5% in other orbitals.", "States within 0.3 eV of the conduction-band bottom: 53% Sb 5p, 15% O 2p, 11% In 5s, 3% In 5p and 18% in other orbitals. The lowest empty state itself is 57% Sb 5p, 15% O 2p, 8% In 5s, 4% In 5p and 17% in other orbitals.", "The analysis covers only In 5s, In 5p, Sb 5s, Sb 5p and O 2p, so any other shell counts among the other orbitals, however large its part."]}], "run_times": {"this_property": ["Our DFT code, r²SCAN+rVV10 single point with density of states (10 atoms, 6×6×6 k-mesh, 12×12×12 k-mesh for the density of states): 21 s on 16 vCPUs (AMD EPYC)."]}}